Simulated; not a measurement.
{"formula": "Ti2Ni2Cu2InGa", "space_group": "P-4m2", "property": "plasma frequency and Fermi velocity", "method": {"name": "r²SCAN", "program": "The DFT code and BoltzTraP2 26.3.1", "known_error": "In our tests on 28 metals, its plasma frequencies missed the measured ones by 13% in the median and were mostly too high, most of all in the magnets Fe and FeSn, at 1.7 and 2.6 times the measured."}, "notes": ["BoltzTraP2 interpolated the bands from 180 irreducible k-points. The sums over the Fermi surface are at 300 K, without spin–orbit coupling. The plasma frequency is Drude's, unscreened. All electrons are taken to have one mean free path λ, which isn't calculated. Correlations that make electrons heavier are left out."], "values": {"plasma_frequency_eV": 3.09, "rms_fermi_velocity_1e5_m_per_s": 3.34, "resistivity_times_mean_free_path_1e-16_ohm_m2": 18.0, "lowest_plasma_frequency_eV": 2.91, "highest_plasma_frequency_eV": 3.18, "resistivity_times_mean_free_path_along_best_axis_1e-16_ohm_m2": 17.0, "resistivity_times_mean_free_path_along_worst_axis_1e-16_ohm_m2": 20.2}, "structure": {"cell": {"a": 4.228, "c": 6.076}, "sites": [["Ti", "1a", 0, 0, 0], ["Ti", "1c", 0.5, 0.5, 0.5], ["Ni", "2g", 0, 0.5, 0.2676], ["Cu", "2g", 0, 0.5, 0.7322], ["In", "1b", 0.5, 0.5, 0], ["Ga", "1d", 0, 0, 0.5]], "relaxed_in": "r²SCAN", "starting_structure": "a calculated one from the Open Quantum Materials Database"}, "ground_state": {"method": "r²SCAN", "program": "dft", "energy_above_hull_meV_per_atom": 14, "magnetic_order": "none"}, "notes_on_the_results": {"notes": ["The plasma frequency is 3.18 eV in the ab plane and 2.91 along c, with a root mean square of 3.09. On their own k-mesh, these sums have 0.44 states per eV and atom at the Fermi level.", "The resistivity times λ is 17.0 × 10⁻¹⁶ Ω m² in the ab plane and 20.2 along c, with a harmonic mean of 18.0."]}, "run_times": {"this_property": ["r²SCAN single point with band energies, 2 runs (8 atoms, 392 k-points): 18 s (bands at 75 k-points) and 28 s (bands at 180 k-points) on 4 vCPUs (AMD EPYC).", "r²SCAN single point with band energies (8 atoms, 392 k-points, bands at 320 k-points): 18 s on 16 vCPUs (AMD EPYC).", "BoltzTraP2, band interpolation and Boltzmann transport, 2 runs (8 atoms, 6 bands): 3 s (75 irreducible k-points) and 3 s (180 irreducible k-points) on 4 vCPUs (AMD EPYC).", "Together these used 8.3 vCPU-minutes."]}}